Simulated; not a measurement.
{"formula": "MgAu2Al2", "space_group": "Pmmn", "property": "electric field gradients and quadrupole couplings", "method": {"name": "r²SCAN", "program": "dft", "known_error": "These runs use's own PAW data, which differ from the ground state's."}, "notes": ["The gradients are for atoms at rest. Vzz is the tensor's principal value of largest size. A coupling is the size of eQVzz/h, for the isotope's tabulated quadrupole moment Q (Stone, IAEA, INDC(NDS)-0833, 2021). A site's number counts its element's sites in the structure's order.", "Spin–orbit coupling is left out, which can move the gradients at and beside Au. In our tests it moved some heavy elements' by next to nothing, and Bi's in Bi₂Se₃ by over half."], "caution": "Some of these results are doubtful; see the notes after them.", "structure": {"origin_choice": 2, "cell": {"a": 4.402, "b": 4.446, "c": 9.202}, "sites": [["Mg", "2a", 0.25, 0.25, 0.1841], ["Au", "2b", 0.25, 0.75, 0.3482], ["Au", "2b", 0.25, 0.75, 0.9881], ["Al", "2a", 0.25, 0.25, 0.5073], ["Al", "2a", 0.25, 0.25, 0.8221]], "relaxed_in": "r²SCAN", "starting_structure": "a calculated one from the Alexandria database"}, "values": {"sites": {"Mg": {"Vzz_1e21_V_per_m2": 0.81, "asymmetry": 0.93, "isotope": "25Mg", "quadrupole_coupling_size_MHz": 3.89, "highest_NQR_line_MHz": 1.04}, "Au1": {"Vzz_1e21_V_per_m2": -11.9, "asymmetry": 0.93, "Vzz_axis": "along a", "isotope": "197Au", "quadrupole_coupling_size_MHz": 157, "highest_NQR_line_MHz": 89.1}, "Au2": {"Vzz_1e21_V_per_m2": 3.1, "asymmetry": 0.39, "Vzz_axis": "along a", "isotope": "197Au", "quadrupole_coupling_size_MHz": 41.1, "highest_NQR_line_MHz": 21.0}, "Al1": {"Vzz_1e21_V_per_m2": 1.29, "asymmetry": 0.25, "isotope": "27Al", "quadrupole_coupling_size_MHz": 4.56, "highest_NQR_line_MHz": 1.35}, "Al2": {"Vzz_1e21_V_per_m2": -1.34, "asymmetry": 0.85, "isotope": "27Al", "quadrupole_coupling_size_MHz": 4.73, "highest_NQR_line_MHz": 1.28}}}, "ground_state": {"method": "r²SCAN", "program": "dft", "energy_above_hull_meV_per_atom": 40, "magnetic_order": "none"}, "notes_on_the_results": {"notes": ["By Löwdin's projections in the DFT code, Au1's d orbitals hold 9.59 electrons, and dxy + dx²−y² − (dxz + dyz)/2 − dz² is +0.06, with z along the axis of Vzz; Au2's d orbitals hold 9.70 electrons, and dxy + dx²−y² − (dxz + dyz)/2 − dz² is −0.01, with z along the axis of Vzz. These counts move charge from anions to cations, so they compare only between sites with like neighbours, and to about 0.03 electron. A positive imbalance makes Vzz more positive, but uneven p orbitals, which aren't counted, often outweigh it.", "The gradient at Au1 and Au2 is less sure than the known error says. Those of linear gold(I) were 11 to 38% too small, and those of square-planar gold(III) up to 1.9 mm/s off, most of all where the measured one is near zero.", "At Mg, Al1 and Al2, a coarser mesh of k-points may change the gradient by up to a quarter, or by 0.04 × 10²¹ V/m² where it is small.", "Where the asymmetry is near 1, Vzz's sign and axis say little."]}, "run_times": {"this_property": ["r²SCAN single point with electric field gradients (10 atoms, 2,250 k-points): 4.2 min on 4 vCPUs (Intel Xeon).", "r²SCAN single point with electric field gradients on a coarser k-mesh as a check (10 atoms, 1,000 k-points): 99 s on 4 vCPUs (Intel Xeon).", "r²SCAN single point (10 atoms, 486 k-points): 30 s on 4 vCPUs (AMD EPYC).", "Together these used 25 vCPU-minutes."]}}